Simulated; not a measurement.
{"formula": "AlSbO3", "space_group": "P2_12_12_1", "property": "spin–orbit splittings at the band edges", "method": {"name": "r²SCAN with spin–orbit coupling", "program": "dft", "known_error": "In our tests on 11 semiconductors with no atom heavier than tellurium, r²SCAN's split-off energies were typically 5% under the measured ones (in Carrier and Wei, arXiv:cond-mat/0403409), while its gaps are usually too narrow, and its spin splittings have had only one test against measurement (Sakano et al., arXiv:1205.3005)."}, "notes": ["The bands, and so the gap, were made self-consistent with spin–orbit coupling, with no atom moved.", "Coordinates of k are in the reciprocal axes of the conventional cell.", "The remaining notes are on the crystal's structure and ground state.", "The gap in r²SCAN+rVV10 is typically 20 to 30% too narrow, by our tests."], "caution": "The crystal's structure or ground state is in some doubt; see the notes after the results.", "values": {"r²SCAN_gap_without_the_coupling_eV": 4.4, "r²SCAN_gap_with_the_coupling_eV": 4.37, "valence_top_at": "near k = (0, 0.33, 0)", "conduction_bottom_at": "near k = (0.48, 0.44, 0)", "valence_spin_splitting_meV": 13, "conduction_spin_splitting_meV": 9}, "structure": {"cell": {"a": 5.025, "b": 5.39, "c": 11.163}, "sites": [["Al", "4a", 0.2439, 0.0819, 0.4885], ["Sb", "4a", 0.2455, 0.4346, 0.191], ["O", "4a", 0.0943, 0.651, 0.0495], ["O", "4a", 0.1058, 0.9607, 0.8482], ["O", "4a", 0.234, 0.1518, 0.0906]], "relaxed_in": "r²SCAN+rVV10", "starting_structure": "a calculated one from the Alexandria database"}, "ground_state": {"method": "r²SCAN+rVV10", "program": "dft", "energy_above_hull_meV_per_atom": 117, "magnetic_order": "none"}, "notes_on_the_results": {"notes": ["Without the coupling, neither edge is a threefold level that lies clear of the other bands, so no split-off energy is given.", "Spins at the valence edge: the band's two branches lie 13 meV apart. The edge lies 0.194 Å⁻¹ from the zone-boundary point k = (0, 0.5, 0), where time reversal makes them meet, and 84 meV higher than the band there. That is more than the splitting, so the edge has been moved by something else, and no linear coefficient describes it.", "Spins at the conduction edge: the band's two branches lie 8.7 meV apart. The edge lies 0.077 Å⁻¹ from the zone-boundary point k = (0.5, 0.5, 0), where time reversal makes them meet, and 6.5 meV lower than the band there. At that point the level is fourfold, or nearly, so no one linear coefficient describes it. In the directions that were tried, a step of 0.004 Å⁻¹ parts the two levels nearest the gap as an α of up to 0.08 eV Å would, which doesn't count.", "The remaining notes are on the crystal's structure and ground state.", "Another structure of this formula, one from Alexandria in space group R-3, lies 116 meV per atom below the crystal."]}, "run_times": {"this_property": ["r²SCAN single point, 2 runs (20 atoms): 15 s (36 k-points) and 42 s (144 k-points) on 4 vCPUs (Intel Xeon).", "r²SCAN single point with band energies, 2 runs (20 atoms, 36 k-points): 19 s (bands at 33 k-points) and 24 s (bands at 73 k-points) on 16 vCPUs (Intel Xeon).", "r²SCAN single point with band energies (20 atoms, 36 k-points, bands at 15 k-points): 25 s on 4 vCPUs (Intel Xeon).", "r²SCAN+SOC single point with band energies (20 atoms, 36 k-points, with a search for the band edges over many further k-points): 35 s on 16 vCPUs (AMD EPYC).", "Together these used 26 vCPU-minutes."]}}